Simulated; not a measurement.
{"formula": "BaRh5As2", "space_group": "Immm", "property": "optical response and colour of a metal", "method": {"name": "r²SCAN", "program": "dft", "known_error": "In our tests on 21 metals, its reflectance near 633 nm missed the measured one by 4 percentage points in the median, but by 19 to 28 in copper, TiN and AuAl₂, and in an earlier test by 38 in VN."}, "notes": ["The spectrum is that of independent particles, without local fields or spin–orbit coupling. The free electrons' damping isn't calculated, but taken as 0.1 eV. The transitions between bands are smeared by 0.1 eV, and their lifetimes, which would smooth peaks and dips, are left out.", "A reflectance is a flat surface's at normal incidence, and the colour is that of its mirror reflection in daylight. They and ε are means over polarisations. The film is free-standing and has that mean ε, and the sunlight is AM1.5G. The sphere is far smaller than the wavelength, and a value for a range is a mean over photon energy.", "The lowest plasmon is taken as the first energy at which ε₁ rises through zero with an ε₂ under 2, or under 5 if that zero is sharp. The strongest peak of energy loss can lie far higher. Over 8 eV ε₁ often grazes zero, so the plasmon can be many eV wide, and another zero could have counted. Its energy hasn't been tested against measurement."], "structure": {"cell": {"a": 3.974, "b": 7.027, "c": 9.984}, "sites": [["Ba", "2a", 0, 0, 0], ["Rh", "2d", 0.5, 0, 0.5], ["Rh", "8l", 0, 0.1924, 0.3464], ["As", "4j", 0.5, 0, 0.2643]], "relaxed_in": "r²SCAN", "starting_structure": "a guess, made by putting other elements into a known structure and scaling its cell"}, "values": {"unscreened_plasma_energy_of_free_electrons_eV": 3.39, "least_unscreened_plasma_energy_over_polarisations_eV": 3.06, "polarisation_of_plasmon_and_onset": "along a", "lowest_plasmon_eV": 22.75, "interband_onset_eV": null, "reflectance_percent": {"450 nm": 54, "550 nm": 56, "633 nm": 59, "650 nm": 59}, "permittivity_at_633_nm": {"ε1": -3.7, "ε2": 23}, "interband_ε2": {"0.5 eV": 38, "0.75 eV": 47, "1 eV": 49, "1.25 eV": 35, "1.5 eV": 31, "2 eV": 22, "3 eV": 13, "5 eV": 5.3}, "plasmonic_quality_−ε1/ε2_at_633_nm": 0.16, "colour_CIELAB": {"L*": 80, "a*": 1, "b*": 2, "C*": 3}, "sunlight_absorbed_by_an_opaque_piece_percent": 40, "daylight_through_a_10_nm_film_percent": 23, "width_of_hyperbolic_range_eV": 0.0, "absorption_of_a_small_sphere_in_water_um2_per_um3": {"400 to 700 nm": 16, "700 to 1350 nm": 4.3}, "mean_interband_ε2_from_800_to_2500_nm": 41}, "ground_state": {"method": "r²SCAN", "program": "dft", "energy_above_hull_meV_per_atom": 62, "magnetic_order": "none"}, "notes_on_the_results": {"notes": ["The free electrons' plasma energy is 3.39 eV (3.8 along a, 3.1 along b and 3.3 along c). The plasmon is given for light polarised along a, where the crystal conducts best. That polarisation's ε₁ first rises through zero at 0.66 eV, but with an ε₂ of 34 that is too damped to count as a plasmon. The lowest zero that is sharp, or has little loss, is the plasmon at 22.75 eV.", "Up to 8 eV, the mean ε₂ of the transitions between bands has a local peak of 49 at 0.9 eV. For light polarised along a, the ε₂ of the transitions between bands is already over 1 at 0.3 eV, the lowest energy that is looked at, so no onset is given. A clear window, in which it stays under 1 just above the plasmon, is looked for only where the plasmon lies under 5 eV.", "At 633 nm, depending on the polarisation, it reflects 57% along a, 59% along b and 61% along c, a contrast of 4 points.", "The absorption of a small sphere of it in water has no strong, clear peak between 0.5 and 5 eV, but rises to 68 μm² per μm³ by 5 eV. The sphere's plasmon needs ε₁ near −3.5 and a small ε₂.", "From 4.38 eV to 5.71 eV, ε₁ is negative for one polarisation and positive for another, and that is the widest of several such stretches. But to count as hyperbolic it has to be larger in size than ε₂ in both, and no such range is 0.05 eV wide. Within that stretch it comes nearest at 5.01 eV, where ε is −1.7 + 5.6i along a, 0.55 + 6.1i along b and 1.3 + 4.0i along c."]}, "run_times": {"this_property": ["r²SCAN single point with independent-particle optics (8 atoms, 540 k-points, 270-point k-mesh for the optics, 137 bands, k·p interpolation between the k-points): 84 s on 4 vCPUs (AMD EPYC)."]}}